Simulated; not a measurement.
{"formula": "NaI", "space_group": "Fm-3m", "property": "a first look at the phonon spectrum and its stability", "method": {"name": "harmonic phonons in a learned potential, starting from the crystal as relaxed in r²SCAN+rVV10", "program": "the learned potential PET-OMAD", "settings": {"potential": "PET-OMAD"}, "run_in": "PET-OMAD", "by_quantity": ["standard entropy: PET-OMAD, harmonic, on a structure that the potential relaxed and DFT didn't, at 298 K", "heat capacity: PET-OMAD, harmonic, at constant volume, on a structure that the potential relaxed and DFT didn't, at 298 K", "highest phonon at Γ without LO–TO splitting: PET-OMAD, harmonic, on a structure that the potential relaxed and DFT didn't"], "in_general": "The potential, and not DFT, relaxes the crystal. Force constants come from moving each atom in a supercell. A potential has no electric fields or spins, so the LO–TO splitting is missing. In PET-MAD, 14 of 217 non-magnetic crystals known at room temperature have imaginary modes, and nine in ten of the stable ones' entropies lie within 8% of measured ones (CRC Handbook; Robie and Hemingway, 1995). The potential gives the forces, and no DFT is run. Our own scripts relax the crystal, and find the force constants and frequencies at the calculated wavevectors. phonopy interpolates, and the scripts sum over its modes."}, "notes": ["Dispersion: every mode's frequency in cm⁻¹ along three lines from Γ, in the reciprocal axes of the conventional cell, up to the wave that doubles the primitive cell. A point with * is interpolated."], "values": {"has_no_imaginary_phonon_by_a_learned_potential": true, "lowest_optical_phonon_at_Γ_(negative_if_imaginary)_by_a_learned_potential_in_cm⁻¹": 114, "highest_phonon_at_Γ_without_the_LO_shift_by_a_learned_potential_in_cm⁻¹": 114, "lowest_phonon_among_the_waves_that_double_the_cell_(negative_if_imaginary)_by_a_learned_potential_in_cm⁻¹": 35, "most_imaginary_phonon_(negative_or_0_if_there_is_none)_by_a_learned_potential_in_cm⁻¹": 0, "top_of_the_phonon_spectrum_by_a_learned_potential_in_cm⁻¹": 167, "mean_phonon_frequency_by_a_learned_potential_in_cm⁻¹": 87, "ratio_of_the_lowest_phonon_gap's_upper_edge_to_its_lower_(1_if_there_is_no_gap)_by_a_learned_potential": 1.45, "zero-point_energy_by_a_learned_potential_in_meV_per_atom": 16.2, "vibrational_entropy_at_298_K_by_a_learned_potential_in_J/(K·mol_of_atoms)": 49.8, "harmonic_heat_capacity_at_298_K_by_a_learned_potential_in_J/(K·mol_of_atoms)": 24.5}, "structure": {"cell": {"a": 6.397}, "sites": [["Na", "4a", 0, 0, 0], ["I", "4b", 0.5, 0.5, 0.5]], "relaxed_in": "r²SCAN+rVV10", "starting_structure": "a measured one from the Crystallography Open Database"}, "notes_on_the_results": {"notes": ["Harmonic phonons in the learned potential PET-OMAD, which learned PBEsol, from moving each atom in a supercell at least 22 Å across. The potential itself relaxed the crystal, to 32.78 Å³ per atom, and every value here is for that structure, which DFT didn't relax. The potential has no electric fields, so a polar insulator's LO–TO splitting is missing, and the top of its spectrum may be too low.", "Stability: no mode is imaginary at the wavevectors that were calculated, and the interpolation finds none between them, though it can miss a weak instability to a uniform strain.", "At Γ the optical modes are at 114 (×3) cm⁻¹. The whole spectrum's top is 167 cm⁻¹.", "On the zone's boundary, where a wave doubles the cell, the lowest mode at each point is 35 cm⁻¹ at X and 50 cm⁻¹ at L. The softest has 82% of its kinetic energy on I and 18% on Na, and moves the atoms mostly across the wavevector.", "Branches, with each element's share of their kinetic energy: 3 from 0 to 76 cm⁻¹ (91% I); 3 from 110 to 167 cm⁻¹ (91% Na). The gap between them is 34 cm⁻¹ wide, and the frequency of its upper edge is 1.45 times that of its lower edge.", "The mean frequency is 87 cm⁻¹. By element it is 118 for Na and 57 for I. At 298 K the root-mean-square displacement along one axis is 0.193 Å for Na and 0.165 Å for I.", "The zero-point energy is 16.2 meV per atom, and the vibrational free energy, with it, is −75 meV per atom at 298 K, −261 at 600 K and −568 at 1000 K. At 298 K the entropy is 49.8 and the heat capacity at constant volume 24.5 J/(K·mol of atoms), which is 98% of 3R. These leave out anharmonicity, thermal expansion and any part of the electrons or spins.", "Along (ζ, 0, 0), ζ = 0: 0 (×3), 114 (×3); ζ = 1/4*: 18 (×2), 36, 117 (×2), 140; ζ = 1/2: 28 (×2), 65, 117 (×2), 134; ζ = 3/4*: 33 (×2), 67, 117 (×2), 121; ζ = 1: 35 (×2), 57, 118 (×2), 122.", "Along (ζ, ζ, 0), ζ = 0: as above; ζ = 1/4: 23, 33, 45, 112, 116, 160; ζ = 1/2: 41, 51, 70, 110, 119, 146; ζ = 3/4: 45, 53, 59, 115, 121, 128; ζ = 1: 35 (×2), 57, 118 (×2), 122.", "Along (ζ, ζ, ζ), ζ = 0: as above; ζ = 1/8*: 20 (×2), 28, 115 (×2), 143; ζ = 1/4*: 36 (×2), 51, 114 (×2), 165; ζ = 3/8*: 47 (×2), 70, 112 (×2), 164; ζ = 1/2: 50 (×2), 76, 112 (×2), 167."]}, "run_times": {"this_calculation": ["The learned potential PET-OMAD, relaxation, and finite-displacement phonons in a supercell (256 atoms, 12 displacements): 21 s on 4 vCPUs (AMD EPYC).", "phonopy, phonon spectrum and thermal properties from given force constants (2 atoms): 2 s on 4 vCPUs (AMD EPYC).", "phonopy, phonon dispersion from given force constants (2 atoms): 1 s on 4 vCPUs (AMD EPYC).", "Together these used 96 vCPU-seconds."]}}